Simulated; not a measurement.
{"formula": "Hf5NbC5", "space_group": "C2/m", "property": "plasma frequency and Fermi velocity", "method": {"name": "r²SCAN", "program": "The DFT code and BoltzTraP2 26.3.1", "known_error": "In our tests on 28 metals, its plasma frequencies missed the measured ones by 13% in the median and were mostly too high, most of all in the magnets Fe and FeSn, at 1.7 and 2.6 times the measured."}, "notes": ["BoltzTraP2 interpolated the bands from 1020 irreducible k-points. The sums over the Fermi surface are at 300 K, without spin–orbit coupling. The plasma frequency is Drude's, unscreened. All electrons are taken to have one mean free path λ, which isn't calculated. Correlations that make electrons heavier are left out."], "values": {"plasma_frequency_eV": 3.57, "rms_fermi_velocity_1e5_m_per_s": 5.0, "resistivity_times_mean_free_path_1e-16_ohm_m2": 20.4, "lowest_plasma_frequency_eV": 3.43, "highest_plasma_frequency_eV": 3.83, "resistivity_times_mean_free_path_along_best_axis_1e-16_ohm_m2": 18.4, "resistivity_times_mean_free_path_along_worst_axis_1e-16_ohm_m2": 22.1}, "structure": {"cell": {"a": 10.275, "b": 4.597, "c": 6.526, "beta": 108.44}, "sites": [["Hf", "2a", 0, 0, 0], ["Hf", "4i", 0.3251, 0, 0.1712], ["Hf", "4i", 0.3302, 0, 0.6552], ["Nb", "2c", 0, 0, 0.5], ["C", "2d", 0, 0.5, 0.5], ["C", "4i", 0.1649, 0, 0.8322], ["C", "4i", 0.1668, 0, 0.3342]], "relaxed_in": "r²SCAN", "starting_structure": "a calculated one from the Alexandria database"}, "ground_state": {"method": "r²SCAN", "program": "dft", "energy_above_hull_meV_per_atom": 75, "magnetic_order": "none"}, "notes_on_the_results": {"notes": ["The plasma frequency is 3.83 eV normal to the bc plane, 3.44 along b and 3.43 along c, with a root mean square of 3.57. On their own k-mesh, these sums have 0.26 states per eV and atom at the Fermi level.", "The resistivity times λ is 18.4 × 10⁻¹⁶ Ω m² at 3° from the normal to the bc plane, 21.2 at 3° from c and 22.1 along b, with a harmonic mean of 20.4."]}, "run_times": {"this_property": ["r²SCAN single point with band energies, 5 runs (11 atoms, 288 k-points): from 11 s (bands at 138 k-points) to 30 s (bands at 1,020 k-points) on 16 vCPUs (AMD EPYC), summing to 96 s.", "BoltzTraP2, band interpolation and Boltzmann transport, 3 runs (11 atoms, 5 bands): from 5 s (138 irreducible k-points) to 9 s (1,020 irreducible k-points) on 4 vCPUs (AMD EPYC), summing to 19 s.", "Together these used 27 vCPU-minutes."]}}